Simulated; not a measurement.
{"formula": "ZnGaAlSe4", "space_group": "I-4", "property": "refractive index and optical absorption", "method": {"name": "r²SCAN by independent particles, moved to HSE06's gap, without excitons, local fields, phonons or spin–orbit coupling", "program": "dft", "known_error": "In our tests on 54 crystals with direct gaps over 1.2 eV, it missed the refractive index measured below the gap by 3% on average, while Abbe numbers were about a quarter too high, and absorption near the edge was often only half the measured."}, "notes": ["The onsets share the error of HSE06's gap. In our tests on 150 semiconductors to which it gave 1 to 4 eV, HSE06 missed the measured gap by 0.3 eV on average, and was up to about 1 eV too narrow in ionic ones.", "The remaining notes are on the crystal's structure and ground state.", "The gap in r²SCAN is typically 20 to 30% too narrow, by our tests."], "caution": "Some of these results are doubtful; see the notes after them.", "structure": {"cell": {"a": 5.456, "c": 11.304}, "sites": [["Zn", "2a", 0, 0, 0], ["Ga", "2c", 0, 0.5, 0.25], ["Al", "2d", 0, 0.5, 0.75], ["Se", "8g", 0.2343, 0.2373, 0.6211]], "relaxed_in": "r²SCAN", "starting_structure": "a calculated one from the Alexandria database"}, "values": {"refractive_index_at_long_wavelengths": 2.48, "electronic_permittivity": 6.14, "refractive_index_at_589_nm": 2.64, "refractive_index_at_589_nm_by_polarisation": {"across c": 2.64, "along c": 2.65}, "birefringence_at_long_wavelengths": 0.015, "birefringence_at_589_nm": 0.011, "abbe_number": null, "onset_of_direct_absorption_at_1_per_μm_eV": 2.6, "onset_above_band_gap_eV": 0.07, "onset_of_direct_absorption_at_10_per_μm_eV": 3.47, "direct_absorption_at_589_nm_per_μm": 0, "efficiency_of_an_ideal_solar_cell_0.5_μm_thick_by_direct_absorption_percent": 10.1}, "ground_state": {"method": "r²SCAN", "program": "dft", "energy_above_hull_meV_per_atom": 10, "magnetic_order": "none"}, "notes_on_the_results": {"notes": ["Every transition is moved up by 0.47 eV, which makes the least direct gap 2.52 eV, as in HSE06. That is also its band gap.", "The transition across r²SCAN's least direct gap, at Γ, is allowed: its Kane energy 2|p|²/m is 4.51 eV, as a mean over polarisations (6.8 across c and 0.00 along c). That is summed over the 2 transitions within about 0.03 eV of the lowest.", "Some polarisation reaches 1 per μm at 2.56 eV, and at 2.78 eV all of them do, a spread of 0.22 eV. By axis, it is first reached at 2.56 eV across c and 2.78 eV along c.", "Up to 10 eV, the mean ε₂, smoothed by 0.1 eV, has a peak of 11 at 6.5 eV.", "The mean index rises by 0.1833 from 656 to 486 nm, for an Abbe number of 8.9, which doesn't count, since the crystal absorbs at or near those wavelengths.", "Sunlight (AM1.5G) offers 5.9 mA/cm² above the band gap of 2.52 eV, of which a film 500 nm thick on a mirror, with no reflection at its front, absorbs 5.0. With only the radiative loss of a perfect absorber with that gap, a film's efficiency would be 10.1%.", "Spin–orbit coupling, which is left out, narrows the least direct gap by 0.13 eV, and may move the onsets by as much.", "The remaining notes are on the crystal's structure and ground state.", "Another structure of this formula, one from OQMD in space group I-4 too but with its atoms arranged differently, lies 9 meV per atom below the crystal."]}, "run_times": {"this_property": ["HSE06 single point with band energies (7 atoms, 75 k-points, bands at 4 k-points): 17 s on 16 vCPUs (AMD EPYC).", "r²SCAN single point with independent-particle optics (7 atoms, 5×5×5 k-mesh, 78 bands, k·p interpolation between the k-points): 39 s on 4 vCPUs (Intel Xeon).", "r²SCAN single point with independent-particle optics (7 atoms, 5×5×5 k-mesh, 1 k-point for the optics, 13 empty bands): 19 s on 4 vCPUs (Intel Xeon).", "Together these used 8.4 vCPU-minutes."]}}